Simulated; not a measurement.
{"series": "the bonds between two cations or two anions in one stack, in a stack of SiO₂ on strained Si₀.₇₅Ge₀.₂₅(001)", "what_changes": "its site", "about": "These values are gathered from the members' own records, and the series may have further members that aren't given here. A pair of members is compared in the methods that have both. The methods disagree on it if two put it in opposite orders, each by more than any stated margin, and it's otherwise too close to tell if one is within that margin. Signs are counted likewise. A percentage is null where the mean size is within the margin. Agreement between methods doesn't show that they're right.", "quantities": [{"quantity": "the level +2/0, in eV over the valence edge of Si₀.₇₅Ge₀.₂₅", "methods_and_checks": ["Plane-wave PAW DFT, with waves that fade out about a cutoff of 510 eV and end at 561, the one k-point (¼, ¼, ¼) and 0.01 eV of Gaussian smearing. The meta-GGA r²SCAN and the screened hybrid HSE06 each relaxed all the atoms, at a fixed lattice. Each cell is a periodic stack of 200 to 350 atoms or so, and a charge's images are corrected for in a model of layered dielectrics. Each charge has the lowest form that a search found near that site with the charge kept at the defect. Where a level lies outside the stack's gap, one of its charges is only metastable, and may lie several eV over a form that gives its carrier to the bands. A layer's band edges are calculated apart, in the same functional on a k-mesh, and lined up by the potential at its inner atoms. They are the bulk material's, and lack a thin layer's confinement, though a monolayer's are those of the lone sheet. A crystal's have r²SCAN's shift from spin–orbit coupling, which nothing else has, and a glass's lie in the tails of its bands. Against 10 measured levels of dangling bonds at Si and SiC under SiO₂, HSE06 was 0.58 eV off on average (28% of the gap). That failed our check, as it did no better between like cases than predicting no change. On Si its +1/0 levels were on average 0.31 eV too low (28%), and its 0/−1 levels 0.13 eV too high (12%). On SiC those of a C adatom over a second-layer C, which may not be the measured centre, were 2.01 eV too high (62%). Against 46 measured levels of main-group defects in bulk crystals, placed in the middle of such stacks' channels, HSE06 gave a value for 43, and was 0.13 eV off on average (7% of the gap). That missed our marks, but beat predicting no change between like cases. Against 24 measured levels of transition metals placed likewise, HSE06 was 0.18 eV off on average (13% of the gap). That passed our check. Against 9 measured levels in insulators, which are less surely assigned, HSE06 gave a value for 7, and was 0.54 eV off on average (8% of the insulator's calculated gap), mostly too low. That missed our marks, but beat predicting no change between like cases. Against 36 measured valence offsets at insulators, HSE06 was 0.73 eV off on average (36% of their size), mostly too low. That missed our marks, but beat predicting no change between like cases. HSE06's isotropic hyperfine couplings were a median of 22% from 9 measured ones. That missed our marks, but beat predicting no change between like cases. On SiO₂ on strained Si₀.₇₅Ge₀.₂₅(001): The disorder of so small a cell leaves a built-in field of about 0.5 V/nm in the film, in HSE06, which shifts its levels with depth. The alloy's order has two planes of pure Si and two of half Ge in turn, which a trend with depth will follow. The three planes beside interface 2 have no Ge."], "members": [{"member": "one of the stack's own Si–Si bonds, 1.5 Å into the Si₀.₇₅Ge₀.₂₅ from interface 1, strained Si₀.₇₅Ge₀.₂₅(001) under SiO₂ (at Si90)", "HSE06": -0.84, "HISS": -0.78, "TASK": -1.26, "r²SCAN": -1.05}, {"member": "one of the stack's own Si–Si bonds, 1.6 Å into the Si₀.₇₅Ge₀.₂₅ from interface 1, strained Si₀.₇₅Ge₀.₂₅(001) under SiO₂ (at Si89)", "HSE06": -0.71, "HISS": -0.61, "TASK": -1.23, "r²SCAN": -0.93}], "agreement": {"margin": 0.05, "HISS against HSE06": {"on_each_member's_sign": {"agree": 2, "disagree": 0}, "on_each_pair's_order": {"agree": 1, "disagree": 0}, "mean_difference": 0.08, "mean_absolute_difference_as_percent_of_the_mean_size": 10.3, "mean_absolute_difference_in_changes_between_members_as_percent_of_their_mean_size": 30.8}, "TASK against HSE06": {"on_each_member's_sign": {"agree": 2, "disagree": 0}, "on_each_pair's_order": {"agree": 0, "disagree": 0, "too_close_to_tell": 1}, "mean_difference": -0.47, "mean_absolute_difference_as_percent_of_the_mean_size": 60.6, "mean_absolute_difference_in_changes_between_members_as_percent_of_their_mean_size": 76.9}, "r²SCAN against HSE06": {"on_each_member's_sign": {"agree": 2, "disagree": 0}, "on_each_pair's_order": {"agree": 1, "disagree": 0}, "mean_difference": -0.215, "mean_absolute_difference_as_percent_of_the_mean_size": 27.7, "mean_absolute_difference_in_changes_between_members_as_percent_of_their_mean_size": 7.7}}}, {"quantity": "the formation energy of charge +2, in eV, with atoms exchanged with their elements and the Fermi level at the valence edge of Si₀.₇₅Ge₀.₂₅", "methods_and_checks": ["Plane-wave PAW DFT, with waves that fade out about a cutoff of 510 eV and end at 561, the one k-point (¼, ¼, ¼) and 0.01 eV of Gaussian smearing. The meta-GGA r²SCAN and the screened hybrid HSE06 each relaxed all the atoms, at a fixed lattice. Each cell is a periodic stack of 200 to 350 atoms or so, and a charge's images are corrected for in a model of layered dielectrics. Each charge has the lowest form that a search found near that site with the charge kept at the defect. Where a level lies outside the stack's gap, one of its charges is only metastable, and may lie several eV over a form that gives its carrier to the bands. A layer's band edges are calculated apart, in the same functional on a k-mesh, and lined up by the potential at its inner atoms. They are the bulk material's, and lack a thin layer's confinement, though a monolayer's are those of the lone sheet. A crystal's have r²SCAN's shift from spin–orbit coupling, which nothing else has, and a glass's lie in the tails of its bands. Against 10 measured levels of dangling bonds at Si and SiC under SiO₂, HSE06 was 0.58 eV off on average (28% of the gap). That failed our check, as it did no better between like cases than predicting no change. On Si its +1/0 levels were on average 0.31 eV too low (28%), and its 0/−1 levels 0.13 eV too high (12%). On SiC those of a C adatom over a second-layer C, which may not be the measured centre, were 2.01 eV too high (62%). Against 46 measured levels of main-group defects in bulk crystals, placed in the middle of such stacks' channels, HSE06 gave a value for 43, and was 0.13 eV off on average (7% of the gap). That missed our marks, but beat predicting no change between like cases. Against 24 measured levels of transition metals placed likewise, HSE06 was 0.18 eV off on average (13% of the gap). That passed our check. Against 9 measured levels in insulators, which are less surely assigned, HSE06 gave a value for 7, and was 0.54 eV off on average (8% of the insulator's calculated gap), mostly too low. That missed our marks, but beat predicting no change between like cases. Against 36 measured valence offsets at insulators, HSE06 was 0.73 eV off on average (36% of their size), mostly too low. That missed our marks, but beat predicting no change between like cases. HSE06's isotropic hyperfine couplings were a median of 22% from 9 measured ones. That missed our marks, but beat predicting no change between like cases. On SiO₂ on strained Si₀.₇₅Ge₀.₂₅(001): The disorder of so small a cell leaves a built-in field of about 0.5 V/nm in the film, in HSE06, which shifts its levels with depth. The alloy's order has two planes of pure Si and two of half Ge in turn, which a trend with depth will follow. The three planes beside interface 2 have no Ge."], "members": [{"member": "one of the stack's own Si–Si bonds, 1.5 Å into the Si₀.₇₅Ge₀.₂₅ from interface 1, strained Si₀.₇₅Ge₀.₂₅(001) under SiO₂ (at Si90)", "HSE06": 1.68, "HISS": 1.55, "r²SCAN": 2.09}, {"member": "one of the stack's own Si–Si bonds, 1.6 Å into the Si₀.₇₅Ge₀.₂₅ from interface 1, strained Si₀.₇₅Ge₀.₂₅(001) under SiO₂ (at Si89)", "HSE06": 1.42, "HISS": 1.22, "r²SCAN": 1.87}], "agreement": {"margin": 0.05, "all methods": {"on_each_member's_sign": {"agree": 2, "disagree": 0}, "on_each_pair's_order": {"agree": 1, "disagree": 0}}, "HISS against HSE06": {"on_each_member's_sign": {"agree": 2, "disagree": 0}, "on_each_pair's_order": {"agree": 1, "disagree": 0}, "mean_difference": -0.165, "mean_absolute_difference_as_percent_of_the_mean_size": 10.6, "mean_absolute_difference_in_changes_between_members_as_percent_of_their_mean_size": 26.9}, "r²SCAN against HSE06": {"on_each_member's_sign": {"agree": 2, "disagree": 0}, "on_each_pair's_order": {"agree": 1, "disagree": 0}, "mean_difference": 0.43, "mean_absolute_difference_as_percent_of_the_mean_size": 27.7, "mean_absolute_difference_in_changes_between_members_as_percent_of_their_mean_size": 15.4}}}]}